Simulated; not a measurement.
{"property": "core-level binding energies and their shifts (XPS)", "surface": "dried amorphous SiO₂, with strained, exposed Si and 1.4 free OH per nm²", "species": "N2H4 (hydrazine), adsorbed whole. 1 of its N is bonded to 1 Si of the surface.", "structure_from": "r²SCAN+rVV10 in our DFT code relaxed it, after a search with a learned potential. It's the lowest structure found in which the adsorbate stays whole, and its reactions, which may lead lower, weren't searched for.", "series": ["Core levels after adsorption of N2H4 on amorphous SiO₂, changing how the surface is ended"], "slab": "The slab was cut from a glass that the learned potential PET-MAD-S 1.6 quenched from the melt, and that r²SCAN+rVV10 relaxed to zero stress. Its lower part is held, and the cut bonds there are capped with H or OH. That potential chose which silanols to condense, and annealed the top, and r²SCAN+rVV10 then chose among several forms. Here its cell has 58 O, 29 Si, 12 H and 2 N in all, on 1.45 nm², which makes 0.69 of the added species per nm². This is one patch of 1.5 nm² of one glass, whose sites differ from each other and from other patches'. It has strained small rings, and hollows about 5 Å deep. Its two silanols are a vicinal pair, with no hydrogen bond. One top Si is strongly flattened, and may be unusually reactive. The clean face is metastable, as a rearranged form of a slab of 95 atoms lies about 2.4 eV lower in r²SCAN+rVV10.", "definition": "A binding energy is the energy that takes one electron out of that atom's core shell, with the other electrons relaxed and the nuclei held, as in the main line of an X-ray photoelectron spectrum (XPS). It counts from the clean face's vacuum level, with the substrate's own lines held where they are on the clean face, as spectra are aligned in practice. A measured spectrum counts from the sample's Fermi level, and so lies several eV lower, so it's the distances between the lines here, the substrate's included, that compare with one. A shift is this line less the other, so that a positive one is a higher binding energy. Its initial-state part is the change in the depth of the shell's Kohn–Sham level without a hole, and its final-state part is the rest, which is negative where the hole is better screened. Satellites, multiplets and vibrations are left out.", "method": "Plane-wave PAW DFT in VASP 6.6.1, in r²SCAN, HSE06 and PBEsol, all on that one structure, with a cutoff of 450 eV, real-space projectors, Gaussian smearing of 0.05 eV, the Γ point, and the Coulomb kernel cut off across the vacuum. The PAW files are O, Si_GW, H and N_GW. Each energy is the difference of two self-consistent total energies, with and without the hole (ΔSCF). The hole is spherical and has no spin, and the rest of the core is frozen. The runs have no spin. The electron leaves the slab. Our own classical correction turns the thin slab, with a hole in every cell, into a thick solid with one hole. It treats the hole as a charge in a layered dielectric (after Komsa and Pasquarello, Phys. Rev. Lett. 110, 095505, 2013), whose permittivity is the slab's own answer to a field in r²SCAN. With a hole the bands' fillings are held, with few or no empty bands, so VASP's warnings of too few bands and of their order are expected. The energy is minimised until a step gains under 3 meV, or for at most 16 steps (twice, if those still gain over 30), in PBEsol from the ground state's orbitals, and then in each other functional from the last one's. That aims at the state which grows out of the ground state, though where the hole pulls an empty level down, electrons can drift into it. Charges are Bader's, from critic2, and count the hole's own. They're only a rough guide to a shift, since a hole makes its atom's basin swell, and the border between two atoms of one element moves easily. So a species' gain of Bader electrons overstates what the hole draws from the slab, most of all where its atom is bonded to the surface. A bond here is a distance within about 0.4 Å of the sum of two covalent radii.", "scale": "The calculation gives only differences, so each functional is made to match one measured line of each element, which no shift depends on: N 1s at 405.52 eV in NH3 gas (as given by Jana and Herbert, 2023); Si 2p3/2 at 107.1 eV in SiH4 gas (our estimate from the 107.3 eV that Ozaki et al., 2016 give for Si 2p, which we take for the doublet's centre); O 1s at 539.9 eV in H2O gas (as given by Ozaki et al., 2016).", "known_errors": "Our lab check was on OH, water and small molecules on oxides, half of them on TiO₂. r²SCAN missed 14 measured shifts between two lines of one element in one sample by 0.30 eV on average, or 11% of their mean size (HSE06 by 0.31 eV and PBEsol by 0.29 eV), and by 1.1 at most, and had the right sign in 14 of the 14 of 0.2 eV or more. It missed 4 distances between lines of unlike elements by 0.34 eV on average, or 0.16% (HSE06 by 0.26 eV and PBEsol by 0.53 eV), and by 0.5 at most. That met our own marks. It had no case like this one, with such a species on this sort of substrate, so these values' errors may be larger. On the molecules by which we chose the PAW files, r²SCAN's shifts differed on average from those of all-electron PySCF, whose whole core relaxes, by 0.04 eV for N (1%; 8 molecules; 0.02 eV in the final-state part alone), 0.18 eV for Si (7%; 6 molecules; 0.11 eV in the final-state part alone) and 0.03 eV for O (2%; 8 molecules; 0.05 eV in the final-state part alone). In tests on a few insulators and semiconductors, a line moved by 0.03 eV on average and 0.16 at most with the holes twice as far apart, at the same coverage (21 holes, in PBEsol); by 0.03 eV on average and 0.10 at most with a thicker slab (9 holes, in PBEsol); by 0.01 eV on average and 0.08 at most with a finer k-mesh (15 holes, in PBEsol); by 0.03 eV on average and 0.13 at most with a cutoff of 600 eV and exact projectors (9 holes, in r²SCAN). Between our thin slabs of one compound, the distance of the substrate's own lines from each other varies by up to about 0.4 eV (0.7 in SrTiO₃). No shift of a surface species from a free molecule was checked against measurements, and such a one also has the error of the face's vacuum level. The lines are for this coverage, and include the field of the species in the other cells. In three PBEsol tests outside metals, a quarter of the coverage moved a line by 0.14 to 0.37 eV, or 14 to 27% of the species' change to the vacuum level. A line also depends on its structure: bonds 0.02 Å shorter moved one molecule's Hf 4f by 0.22 eV.", "substrate": {"about": "Its own lines are of a hole on one atom near the clean slab's middle, which is only 5 Å under its outermost atoms, moved by their initial-state shifts to the mean of that element's atoms there.", "binding_energy_eV": {"Si 2p3/2": {"r²SCAN": 108.81, "HSE06": 108.85, "PBEsol": 108.57}, "O 1s": {"r²SCAN": 538.17, "HSE06": 538.16, "PBEsol": 538.18}}, "standard_deviation_of_those_atoms'_levels_in_r²SCAN_eV": {"Si": 0.18, "O": 0.16}, "electronic_permittivity_in_the_slab's_middle_in_r²SCAN": 2.3, "change_of_the_vacuum_level_from_the_clean_face's_in_r²SCAN_eV": -0.74}, "lines": [{"line": "N 1s", "atom": "N1", "which_is": "N in N2H4, bonded to 2 H and N, and to Si of the surface", "atoms_like_it_with_itself": 1, "bond_lengths_ang": {"H": [1.02, 1.02], "N": [1.46], "surface Si": [1.9]}, "height_over_the_clean_face's_outermost_heavy_atom_ang": 0.2, "binding_energy_eV": {"r²SCAN": 408.45, "HSE06": 408.53, "PBEsol": 408.42}, "shifts": [{"from": "free N2H4's N bonded to 2 H and N", "eV": {"r²SCAN": 2.49, "HSE06": 2.54, "PBEsol": 2.41}, "initial-state_part_in_r²SCAN_eV": 3.78, "final-state_part_in_r²SCAN_eV": -1.29}], "in_r²SCAN": {"bader_charge_without_and_with_the_hole_e": [-1.0, -1.1], "species'_gain_of_bader_electrons_with_the_hole": 0.15, "correction_for_the_hole's_images_already_included_eV": 2.32}}, {"line": "N 1s", "atom": "N2", "which_is": "N in N2H4, bonded to 2 H and N", "atoms_like_it_with_itself": 1, "bond_lengths_ang": {"H": [1.02, 1.02], "N": [1.46]}, "height_over_the_clean_face's_outermost_heavy_atom_ang": 0.5, "binding_energy_eV": {"r²SCAN": 407.06, "HSE06": 407.13, "PBEsol": 406.98}, "shifts": [{"from": "free N2H4's N bonded to 2 H and N", "eV": {"r²SCAN": 1.1, "HSE06": 1.13, "PBEsol": 0.98}, "initial-state_part_in_r²SCAN_eV": 2.12, "final-state_part_in_r²SCAN_eV": -1.02}], "in_r²SCAN": {"bader_charge_without_and_with_the_hole_e": [-0.76, -0.84], "species'_gain_of_bader_electrons_with_the_hole": 0.14, "correction_for_the_hole's_images_already_included_eV": 2.32}}, {"line": "Si 2p3/2", "atom": "Si3", "which_is": "surface Si bonded to 4 O, and to N of the species", "atoms_like_it_with_itself": 1, "bond_lengths_ang": {"O": [1.69, 1.73, 1.73, 1.75], "species N": [1.9]}, "height_over_the_clean_face's_outermost_heavy_atom_ang": -1.5, "binding_energy_eV": {"r²SCAN": 109.28, "HSE06": 109.37, "PBEsol": 109.02}, "shifts": [{"from": "the substrate's own line", "eV": {"r²SCAN": 0.47, "HSE06": 0.52, "PBEsol": 0.45}, "initial-state_part_in_r²SCAN_eV": 0.72, "final-state_part_in_r²SCAN_eV": -0.25}], "in_r²SCAN": {"bader_charge_without_and_with_the_hole_e": [3.2, 3.27], "correction_for_the_hole's_images_already_included_eV": 2.16}}], "agreement_of_the_functionals": {"shifts_whose_sign_they_agree_on": 3, "shifts_whose_sign_they_disagree_on": 0, "their_mean_span": "0.12 eV, or 9% of the shifts' mean size"}, "clean_face's_top_atoms'_binding_energies_in_r²SCAN_eV": ["Si bonded to 4 O, 1.1 Å deep: 109.34"], "structure": {"about": "In Å, with z along the outward normal. The atoms with lines are numbered, and the rest of the species and the slab's nearest atoms follow.", "cell_ang": [[12.048, 0.0, 0.0], [-0.184, 12.041, 0.0], [0.0, 0.0, 21.0]], "atoms": ["N1 0.00 0.00 0.00", "N2 0.98 1.05 0.27", "Si3 -0.79 0.07 -1.72", "H 1.66 0.97 -0.49", "H 0.48 1.91 0.05", "H -0.72 0.10 0.72", "H 0.46 -0.89 0.16", "O 0.23 1.04 -2.66", "O -1.51 1.55 -1.18", "O -2.30 -0.77 -1.56", "O 0.19 -1.32 -2.15", "O -2.12 0.55 -4.09", "Si -2.86 2.35 -1.51", "Si 0.29 1.79 -4.07", "O 1.80 4.74 -0.24", "Si -3.90 -0.38 -1.78", "Si 1.35 -1.79 -3.19", "O -1.93 -2.07 -4.01", "O -4.04 1.17 -1.23", "Si -2.89 -0.84 -4.40", "O 2.38 -0.60 -3.61"]}, "run_times": ["the ground state of a slab in VASP, in PBEsol and then r²SCAN and then HSE06, with its answer to a field (101 atoms): 637 s on 16 vCPUs (AMD EPYC).", "a core hole of a slab in VASP, in PBEsol and then r²SCAN and then HSE06, 3 runs (101 atoms): 417 to 467 s each on 16 vCPUs (AMD EPYC)."]}